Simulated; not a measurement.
{"material": "amorphous Ta₂O₅", "defect": "Au in place of Ta", "method": "These results are calculated by density functional theory, in the hybrid HSE06 unless a key names another functional. The film is modelled by 6 periodic cells, with no surface, which were chosen from 8 for a low energy and a wide gap. First the learned potential PET-MAD-S 1.6 quenched them from the melt at about 70 K/ps, with springs to keep hot anions from pairing. r²SCAN then aged each by keeping whichever of over 100 local disturbances lowered it, and r²SCAN+rVV10 relaxed it to zero stress. Plain r²SCAN then relaxed its atoms once more. Each site is a random Ta atom of a cell. The film only relaxes about the defect, and isn't melted or annealed with it, so an impurity that was there during growth may be bonded otherwise. Our plane-wave PAW DFT code relaxed each charge at fixed volume and spin, first in r²SCAN (500 eV) from distorted starts and from the neighbouring charges' structures, and then in HSE06 (450 eV) from the best of those, at Γ. Spin–orbit coupling and zero-point motion are left out. Charged cells have Kumagai and Oba's correction, and vertical levels that of Gake et al., both in our own code, with the film's dielectric constants from perturbation theory in r²SCAN, at Γ in one to three of its cells.", "known_error": "In our tests, mostly on vacancies, H and main-group guests in oxides and nitrides, a site's thermodynamic level in HSE06 moved by 0.05 eV in VASP at the same structures (root mean square), by 0.2 in a cell four times as large, and by 0.2 with 60% more starts, which moved a mean of six sites by 0.1. Most hardly moved, and a few by 1 eV or more. Those starts moved HSE06's vertical levels by 0.4 eV, and formation energies in both HSE06 and r²SCAN by 0.2, apart from two sites in Si₃N₄. Where we compared them, HSE06's gaps of such cells lay from about 1.5 eV under measured ones (SiO₂ and AlN) to about 1 over (Nb₂O₅), so whether a level near an edge is in a real film's gap isn't settled.", "check_against_measurements": "In HSE06, eleven vertical levels in amorphous oxides were 0.9 eV from measured absorption, photoemission and detrapping energies (root mean square), which misses our bar of 0.6, though an absorption also has the attraction that these leave out. The error in a change was 1.2 eV, against 2.1 for predicting none. HSE06's thermodynamic levels in two silicate glasses failed against redox potentials in melts: under 80% of pairs were in order, and changes were worse than predicting none. A melt compensates each charge and these cells don't, and the errors follow the defect's charge, by about 1 eV for each unit.", "definitions": "A level is the Fermi level at which two relaxed charges are equal in energy, whatever barrier lies between them. A vertical level keeps the atoms of its first charge, and has no attraction between electron and hole. Each method's edges are its own highest filled and lowest empty levels of the same cell with nothing added. They can be tail states, and they and the film's own traps can lie on the miscoordinated atoms that a fast quench leaves. U is the level at which a charge gains an electron less that at which it loses one. It is given only at sites where every carrier is on or beside the defect, and the spin on the Au changes in both steps with no bond between anions made or broken, so its mean needn't be the difference of the mean levels. A carrier counts as spread if under about half of it lies in a sphere of 15 atoms' volume. So small a cell can't hold a shallow, hydrogen-like state. A state with no unpaired electron is spin-restricted. Each method has its own state of each charge, which is the lowest that it found, except that one with a spread carrier has to be 0.7 eV lower to count, and one with a carrier trapped elsewhere 0.5 eV. Charges that weren't tried can be lower, as the film itself can trap further carriers. A bond is any contact within 0.45 Å of the covalent radii's sum that no third atom bridges at over 80°. Formation energies have the Fermi level at the method's own valence edge, and exchange atoms with fcc Au and bcc Ta. They leave out what the glass itself gained, where undoing the defect shows a gain. If the Au held all the change, its formal valence would be the charge plus 5.", "charges_tried": ["0", "−1", "−2", "−3", "−4"], "sites": 6, "levels": [{"charges": "0/−1", "above_valence_edge_in_hse06_ev": {"mean": 2.08, "standard_deviation": 0.43, "sites": 6}, "below_conduction_edge_in_hse06_ev": {"mean": 2.8, "standard_deviation": 0.39, "sites": 6}, "above_valence_edge_by_site_in_hse06_ev": [1.44, 1.95, 1.81, 2.41, 2.26, 2.63], "above_valence_edge_where_all_carriers_are_on_or_beside_the_defect_in_hse06_ev": {"mean": 1.98, "standard_deviation": 0.38, "sites": 5}, "above_valence_edge_in_r2scan_ev": {"mean": 1.19, "standard_deviation": 0.42, "sites": 6}, "notes_on_hse06": ["At 2 of the 6 sites the spin changes on the atoms beside the Au, and hardly on the Au itself.", "At 1 of the 6 sites a carrier lies mainly on the film's atoms beyond the defect's first neighbours at charge 0, in a trap that the film has anyway or that the defect made."]}, {"charges": "−1/−2", "above_valence_edge_in_hse06_ev": {"mean": 1.57, "standard_deviation": 0.27, "sites": 6}, "below_conduction_edge_in_hse06_ev": {"mean": 3.31, "standard_deviation": 0.22, "sites": 6}, "above_valence_edge_by_site_in_hse06_ev": [1.78, 1.22, 1.5, 1.98, 1.55, 1.41], "above_valence_edge_in_r2scan_ev": {"mean": 0.96, "standard_deviation": 0.26, "sites": 6}, "notes_on_hse06": ["At 3 of the 6 sites the spin changes on the atoms beside the Au, and hardly on the Au itself."]}, {"charges": "−2/−3", "above_valence_edge_in_hse06_ev": {"mean": 3.21, "standard_deviation": 0.42, "sites": 6}, "below_conduction_edge_in_hse06_ev": {"mean": 1.67, "standard_deviation": 0.35, "sites": 6}, "above_valence_edge_by_site_in_hse06_ev": [2.67, 3.24, 2.99, 3.86, 3.49, 3.01], "above_valence_edge_in_r2scan_ev": {"mean": 2.47, "standard_deviation": 0.4, "sites": 6}}, {"charges": "−3/−4", "above_valence_edge_in_hse06_ev": {"mean": 2.7, "standard_deviation": 0.29, "sites": 6}, "below_conduction_edge_in_hse06_ev": {"mean": 2.18, "standard_deviation": 0.28, "sites": 6}, "above_valence_edge_by_site_in_hse06_ev": [2.57, 3.21, 2.38, 2.8, 2.52, 2.73], "above_valence_edge_in_r2scan_ev": {"mean": 1.97, "standard_deviation": 0.3, "sites": 6}}, {"charges": "0/−2", "above_valence_edge_in_hse06_ev": {"mean": 1.83, "standard_deviation": 0.25, "sites": 6}, "below_conduction_edge_in_hse06_ev": {"mean": 3.06, "standard_deviation": 0.18, "sites": 6}, "above_valence_edge_by_site_in_hse06_ev": [1.61, 1.59, 1.66, 2.19, 1.91, 2.02], "above_valence_edge_where_all_carriers_are_on_or_beside_the_defect_in_hse06_ev": {"mean": 1.79, "standard_deviation": 0.26, "sites": 5}, "above_valence_edge_in_r2scan_ev": {"mean": 1.07, "standard_deviation": 0.28, "sites": 6}, "notes_on_hse06": ["At 1 of the 6 sites a carrier lies mainly on the film's atoms beyond the defect's first neighbours at charge 0, in a trap that the film has anyway or that the defect made."]}, {"charges": "−2/−4", "above_valence_edge_in_hse06_ev": {"mean": 2.96, "standard_deviation": 0.29, "sites": 6}, "below_conduction_edge_in_hse06_ev": {"mean": 1.93, "standard_deviation": 0.23, "sites": 6}, "above_valence_edge_by_site_in_hse06_ev": [2.62, 3.23, 2.68, 3.33, 3.0, 2.87], "above_valence_edge_in_r2scan_ev": {"mean": 2.22, "standard_deviation": 0.27, "sites": 6}}], "vertical_levels": [{"from_charge": "0", "to_charge": "−1", "above_valence_edge_in_hse06_ev": {"mean": 4.02, "standard_deviation": 0.52, "sites": 5}, "below_conduction_edge_in_hse06_ev": {"mean": 0.86, "standard_deviation": 0.54, "sites": 5}, "above_valence_edge_by_site_in_hse06_ev": [3.22, 4.0, 4.37, 3.95, 4.59, null], "notes_on_hse06": ["At 1 of the 6 sites there is no value, as a carrier lay away from the defect, the orbital nearest the gap wasn't the defect's, the changed state wasn't found on it, or a calculation failed. The mean leaves such sites out."]}, {"from_charge": "−1", "to_charge": "0", "above_valence_edge_in_hse06_ev": {"mean": 0.39, "standard_deviation": 0.52, "sites": 2}, "below_conduction_edge_in_hse06_ev": {"mean": 4.56, "standard_deviation": 0.38, "sites": 2}, "above_valence_edge_by_site_in_hse06_ev": [0.03, null, null, 0.76, null, null], "notes_on_hse06": ["At 4 of the 6 sites there is no value, as a carrier lay away from the defect, the orbital nearest the gap wasn't the defect's, the changed state wasn't found on it, or a calculation failed. The mean leaves such sites out."]}, {"from_charge": "−1", "to_charge": "−2", "above_valence_edge_in_hse06_ev": {"mean": 2.97, "standard_deviation": 0.41, "sites": 6}, "below_conduction_edge_in_hse06_ev": {"mean": 1.92, "standard_deviation": 0.34, "sites": 6}, "above_valence_edge_by_site_in_hse06_ev": [2.99, 2.43, 2.79, 3.61, 2.77, 3.22]}, {"from_charge": "−2", "to_charge": "−1", "above_valence_edge_in_hse06_ev": {"mean": 0.4, "standard_deviation": 0.18, "sites": 5}, "below_conduction_edge_in_hse06_ev": {"mean": 4.48, "standard_deviation": 0.17, "sites": 5}, "above_valence_edge_by_site_in_hse06_ev": [0.65, 0.19, 0.33, 0.5, 0.34, null], "notes_on_hse06": ["At 1 of the 6 sites there is no value, as a carrier lay away from the defect, the orbital nearest the gap wasn't the defect's, the changed state wasn't found on it, or a calculation failed. The mean leaves such sites out."]}, {"from_charge": "−2", "to_charge": "−3", "above_valence_edge_in_hse06_ev": {"mean": 4.8, "standard_deviation": 0.19, "sites": 6}, "below_conduction_edge_in_hse06_ev": {"mean": 0.08, "standard_deviation": 0.13, "sites": 6}, "above_valence_edge_by_site_in_hse06_ev": [4.86, 4.55, 4.73, 5.12, 4.74, 4.81], "notes_on_hse06": ["At 2 of the 6 sites it lies within the conduction band."]}, {"from_charge": "−3", "to_charge": "−2", "above_valence_edge_in_hse06_ev": {"mean": 1.55, "standard_deviation": 0.66, "sites": 6}, "below_conduction_edge_in_hse06_ev": {"mean": 3.34, "standard_deviation": 0.61, "sites": 6}, "above_valence_edge_by_site_in_hse06_ev": [0.81, 1.67, 1.46, 2.39, 2.14, 0.81]}, {"from_charge": "−3", "to_charge": "−4", "above_valence_edge_in_hse06_ev": {"mean": 4.45, "standard_deviation": 0.54, "sites": 6}, "below_conduction_edge_in_hse06_ev": {"mean": 0.43, "standard_deviation": 0.5, "sites": 6}, "above_valence_edge_by_site_in_hse06_ev": [3.61, 4.59, 4.55, 5.13, 4.77, 4.05], "notes_on_hse06": ["At 1 of the 6 sites it lies within the conduction band."]}, {"from_charge": "−4", "to_charge": "−3", "above_valence_edge_in_hse06_ev": {"mean": 1.33, "standard_deviation": 0.16, "sites": 6}, "below_conduction_edge_in_hse06_ev": {"mean": 3.56, "standard_deviation": 0.15, "sites": 6}, "above_valence_edge_by_site_in_hse06_ev": [1.51, 1.14, 1.11, 1.39, 1.39, 1.43]}], "u_by_charge_in_hse06_ev": {"−1": {"mean": -0.05, "standard_deviation": 0.55, "sites": 2}, "−2": {"mean": 1.6, "standard_deviation": 0.62, "sites": 3}, "−3": {"mean": -0.51, "standard_deviation": 0.44, "sites": 6}}, "states_in_hse06": [{"charge": "0", "sites_by_where_its_carriers_lie": {"on or beside the defect": 5, "some trapped elsewhere in the film": 1}, "sites_where_it_is_the_lowest_of_the_charges_tried_somewhere_in_the_gap": 6, "sites_by_unpaired_electrons": {"0": 6}, "sites_with_a_new_bond_between_anions": {"O–O": 4}, "the_guests_spin_and_bonds_are_of": "the 5 of these sites with no carrier elsewhere", "bonds_of_the_added_Au": {"O": {"mean_number": 4.8, "mean_length_angstrom": 1.97}}, "formation_energy_in_r2scan_ev": {"mean": 12.39, "standard_deviation": 0.54, "sites": 6}}, {"charge": "−1", "sites_by_where_its_carriers_lie": {"on or beside the defect": 6}, "sites_where_it_is_the_lowest_of_the_charges_tried_somewhere_in_the_gap": 1, "sites_by_unpaired_electrons": {"1": 6}, "sites_by_element_with_most_spin": {"O": 6}, "spin_on_the_added_Au_where_the_state_has_unpaired_electrons": {"mean": 0.2, "standard_deviation": 0.13, "sites": 6}, "bonds_of_the_added_Au": {"O": {"mean_number": 4.7, "mean_length_angstrom": 2.0}}, "formation_energy_in_r2scan_ev": {"mean": 13.58, "standard_deviation": 0.42, "sites": 6}}, {"charge": "−2", "sites_by_where_its_carriers_lie": {"on or beside the defect": 6}, "sites_where_it_is_the_lowest_of_the_charges_tried_somewhere_in_the_gap": 6, "sites_by_unpaired_electrons": {"0": 6}, "bonds_of_the_added_Au": {"O": {"mean_number": 4.0, "mean_length_angstrom": 1.97}}, "formation_energy_in_r2scan_ev": {"mean": 14.54, "standard_deviation": 0.55, "sites": 6}}, {"charge": "−3", "sites_by_where_its_carriers_lie": {"on or beside the defect": 6}, "sites_where_it_is_the_lowest_of_the_charges_tried_somewhere_in_the_gap": 0, "sites_by_unpaired_electrons": {"1": 6}, "sites_by_element_with_most_spin": {"Au": 6}, "spin_on_the_added_Au_where_the_state_has_unpaired_electrons": {"mean": 0.55, "standard_deviation": 0.04, "sites": 6}, "bonds_of_the_added_Au": {"O": {"mean_number": 3.7, "mean_length_angstrom": 2.09}, "Ta": {"mean_number": 0.2, "mean_length_angstrom": 3.3}}, "formation_energy_in_r2scan_ev": {"mean": 17.01, "standard_deviation": 0.74, "sites": 6}}, {"charge": "−4", "sites_by_where_its_carriers_lie": {"on or beside the defect": 6}, "sites_where_it_is_the_lowest_of_the_charges_tried_somewhere_in_the_gap": 6, "sites_by_unpaired_electrons": {"0": 6}, "bonds_of_the_added_Au": {"O": {"mean_number": 2.2, "mean_length_angstrom": 2.02}, "Ta": {"mean_number": 0.2, "mean_length_angstrom": 2.83}}, "formation_energy_in_r2scan_ev": {"mean": 18.98, "standard_deviation": 0.93, "sites": 6}}], "film": {"cells": 6, "atoms_in_a_cell": {"O": 75, "Ta": 30}, "atoms_of_all_its_cells_by_number_of_bonds_in_r2scan": {"O": {"2": 305, "3": 144, "4": 1}, "Ta": {"4": 2, "5": 50, "6": 109, "7": 18, "8": 1}}, "density_in_r2scan_rvv10_g_per_cm3": 7.66, "static_dielectric_constant_in_r2scan": 22.49, "electronic_dielectric_constant_in_r2scan": 4.44, "gap_in_hse06_ev": 4.88, "gap_in_r2scan_ev": 3.78, "cells_found_to_trap_one_hole_stably_with_nothing_added_in_hse06": "6 of 6", "level_of_that_hole_above_valence_edge_in_hse06_ev": {"mean": 1.01, "standard_deviation": 0.08, "sites": 6}, "cells_found_to_trap_one_electron_stably_with_nothing_added_in_hse06": "6 of 6", "level_of_that_electron_above_valence_edge_in_hse06_ev": {"mean": 4.6, "standard_deviation": 0.14, "sites": 6}}, "run_times": ["a batch of r²SCAN relaxations in our DFT code, 194 runs (105 atoms): 13 to 599 s each on 16 vCPUs (AMD EPYC, Intel Xeon).", "a batch of HSE06 relaxations in our DFT code, 57 runs (105 atoms): 42 to 1,009 s each on 16 vCPUs (AMD EPYC, Intel Xeon).", "a batch of HSE06 single points in our DFT code, 6 runs (105 atoms): 402 to 608 s each on 16 vCPUs (AMD EPYC)."]}